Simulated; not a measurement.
{"formula": "C19H16FN3O", "space_group": "P-1", "property": "effective masses", "method": {"name": "r²SCAN+rVV10 without spin–orbit coupling or phonons, as the bare bands' conductivity masses, averaged over each edge's carriers at 300 K", "program": "The DFT code and BoltzTraP2 26.3.1"}, "notes": ["A carrier's mass is the harmonic mean over directions.", "The distance to the next band is the least at one k-point, among the states within 0.1 eV of the edge.", "A density-of-states mass gives the effective density of states at 300 K, and can lie under the conductivity mass where a band isn't parabolic.", "Values are capped at 50 mₑ. A heavier mass is only rough, and the interpolation's noise can make it far too light.", "Coordinates of k are in the reciprocal axes of the conventional cell.", "The remaining notes are on the crystal's structure and ground state.", "In a crystal of molecules, the gap in r²SCAN+rVV10 was typically 35 to 45% narrower than by G₀W₀ in our tests."], "values": {"electron_mass_mₑ": 13, "electron_masses_by_direction_mₑ": {"along a": 5.2, "at 11° from the normal to the ab plane": 37, "at 11° from b": "over 50"}, "electron_density_of_states_mass_mₑ": 11, "effective_density_of_conduction_states_at_300_K_per_cm3": 9.7e+20, "conduction_bottom_at": "Γ", "distance_to_the_next_conduction_band_eV": 0.0, "hole_mass_mₑ": "over 50", "hole_masses_by_direction_mₑ": {"at 4° from b": 38, "at 20° from [10−1]": "over 50", "at 19° from [101]": "over 50"}, "hole_density_of_states_mass_mₑ": 15, "effective_density_of_valence_states_at_300_K_per_cm3": 1.5e+21, "valence_top_at": "near k = (0.05, 0.44, −0.24)", "distance_to_the_next_valence_band_eV": 0.05}, "structure": {"cell": {"a": 6.216, "b": 10.277, "c": 11.816, "alpha": 100.93, "beta": 93.27, "gamma": 92.8}, "sites": [["C", "2i", 0.008, 0.1729, 0.4386], ["C", "2i", -0.0085, 0.6051, 0.8717], ["C", "2i", 0.0326, 0.1813, 0.5539], ["C", "2i", 0.0318, 0.5578, 0.7573], ["C", "2i", 0.0961, 0.1119, 0.2363], ["C", "2i", 0.0987, 0.766, 0.2482], ["C", "2i", 0.1404, 0.7728, 0.3723], ["C", "2i", 0.1591, 0.1243, 0.3541], ["C", "2i", 0.1546, 0.6775, 0.9462], ["C", "2i", 0.2304, 0.0609, 0.1512], ["C", "2i", 0.2278, 0.713, 0.1606], ["C", "2i", 0.2338, 0.58, 0.7162], ["C", "2i", 0.2829, 0.5227, 0.595], ["C", "2i", 0.3644, 0.0849, 0.3852], ["C", "2i", 0.3555, 0.7054, 0.9068], ["C", "2i", 0.3929, 0.6562, 0.7924], ["C", "2i", 0.4283, 0.0205, 0.1862], ["C", "2i", 0.4359, 0.651, 0.1656], ["C", "2i", 0.4987, 0.0317, 0.3014], ["H", "2i", 0.062, 0.858, 0.7884], ["H", "2i", 0.0955, 0.4985, 0.3012], ["H", "2i", 0.1647, 0.4129, 0.096], ["H", "2i", 0.1441, 0.797, 0.5954], ["H", "2i", 0.1789, 0.1547, 0.596], ["H", "2i", 0.1423, 0.4674, 0.5464], ["H", "2i", 0.1845, 0.0529, 0.0601], ["H", "2i", 0.3367, 0.6003, 0.5493], ["H", "2i", 0.3439, 1.0017, 0.6779], ["H", "2i", 0.4117, 0.4536, 0.5945], ["H", "2i", 0.42, 0.0975, 0.4753], ["H", "2i", 0.4308, 0.2736, 0.8097], ["H", "2i", 0.4673, 0.5899, 0.0829], ["H", "2i", 0.4369, 0.5913, 0.2326], ["H", "2i", 0.48, 0.7652, 0.9645], ["H", "2i", 0.4505, 0.3223, 0.2386], ["O", "2i", 0.3143, 0.7383, 0.4096], ["N", "2i", 0.0804, 0.2204, 0.9116], ["N", "2i", 0.0851, 0.1955, 0.8007], ["N", "2i", 0.1113, 0.7234, 0.0631], ["F", "2i", 0.4389, 0.0312, 0.8943]], "relaxed_in": "r²SCAN+rVV10", "starting_structure": "a measured one from the Crystallography Open Database"}, "ground_state": {"method": "r²SCAN+rVV10", "program": "dft", "energy_above_hull_meV_per_atom": 255, "magnetic_order": "none"}, "notes_on_the_results": {"notes": ["The conduction band comes within 0.02 eV of its bottom at a point near k = (0.05, 0.44, −0.24) too.", "Electrons, whose edge lies at Γ: 5.16 mₑ along a, 37.0 at 11° from the normal to the ab plane and 230 at 11° from b, with a harmonic mean of 13.3. Their band comes within 0.02 eV of that edge at a point near k = (0.05, 0.44, −0.24), where the gap counts as direct. Their density-of-states mass, with all bands and valleys, is 11.4 mₑ. At the edge's own wavevector, the next band lies 0.03 eV higher. Among the states within 0.1 eV of the edge, that vertical distance falls to zero.", "Holes, whose edge lies at a point near k = (0.05, 0.44, −0.24): 37.8 mₑ at 4° from b, 91 at 20° from [10−1] and 250 at 19° from [101], with a harmonic mean of 72. Their density-of-states mass, with all bands and valleys, is 15.4 mₑ. At the edge's own wavevector, the next band lies 0.12 eV lower. Among the states within 0.1 eV of the edge, that vertical distance falls to about 0.05 eV.", "The remaining notes are on the crystal's structure and ground state.", "Its volume ends 8% smaller than in the measured structure from which it began. The calculation leaves out thermal and zero-point expansion."], "on_the_method": {"known_error": "We have no test on crystals of molecules or on bands as narrow as its electrons' and holes', whose masses depend strongly on the functional, and whose real carriers often hop as small polarons."}}, "run_times": {"this_property": ["r²SCAN+rVV10 single point with band energies, 5 runs (80 atoms, 16 k-points): from 11 s (bands at 2 k-points) to 2.6 min (bands at 320 k-points) on 16 vCPUs, summing to 5.0 min.", "BoltzTraP2, band interpolation and Boltzmann transport (80 atoms, 7 bands, 275 irreducible k-points): 2 s on 4 vCPUs (AMD EPYC).", "Together these used 81 vCPU-minutes."]}}